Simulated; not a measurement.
{"step": "CH3C(C)CHC(CH2)CH3* + O* → CH3C(C)CHC(CH)CH3* + OH*", "face": "Ru(0001)", "about": "Part of a network of reactions for the thermal atomic layer deposition of Ru on itself. The slab was cut from the crystal at rev-vdW-DF2's lattice (a = 2.711, c = 4.276 Å), and is 6.4 Å thick, with its lowest 50% of atoms held. In rev-vdW-DF2's tests of this slab with Cl, CO and an adatom, a finer k-mesh than the energies' moved an energy of adsorption by up to 0.01 eV (0.5%), a wider cell (where the site was the same) by 0.01 eV (0.6%), and more held layers by 0.07 eV (3.3%), where the percentages are of those energies' mean size.", "method": "Plane-wave PAW DFT in our DFT code. rev-vdW-DF2 made the structures and vibrations, from starts that learned potentials proposed, and r²SCAN+rVV10, optB88-vdW and RPBE are single points on those structures. optB88-vdW is close kin to rev-vdW-DF2, so their agreement shows little, and RPBE has no dispersion, so it binds large fragments too weakly. A star marks what is adsorbed. Each fragment is alone in its cell on a clean face, where a film that grows is crowded and rough. Energies are electronic, with no zero-point energy unless they say so. The slab is Ru64, with its lowest 32 atoms held, in a cell of 1.02 nm² by 25 Å, with a dipole correction. Its k-mesh is 2×2 shifted for structures and 3×3 shifted for energies, which are extrapolated from a Gaussian smearing of 0.2 eV. Each energy had a search for lower electronic states. rev-vdW-DF2's also tested for a magnet, and the other methods have spin only where it found one. Wavenumbers are with the slab held still, so by the reduced mass the stretch of a bond to one of its atoms is too low, by up to about half where that atom is much the lighter. Reactants and products are each at their lowest found, and apart, from runs that aren't among those timed here. Atoms count as bonded within 1.22 times the sum of their covalent radii plus 0.1 Å, and hollows of different stacking aren't told apart.", "search": "The learned potential PET-MAD began 18 scans and 40 guesses with the bonds half made, and refined the lowest, which it also tried at 24 other places. Another learned potential climbed from 32 copies of the lowest tops. DFT tried 4 of the lowest paths, and a lower one may exist. Moves between sites and conformers are taken to be faster than the step. One calculator jumped between all these structures, which is the likely cause of any warning on its trajectory's energy.", "known_errors": ["Against 15 barriers of small molecules on Ru, Rh, Ir and NiAl, derived from measurements (three are those of functionals that match molecular beams, one of them RPBE), the mean absolute error was 0.41 eV (46% of the mean size) in rev-vdW-DF2, 0.50 (55%) in r²SCAN+rVV10, 0.35 (39%) in optB88-vdW and 0.16 (18%) in RPBE. On average rev-vdW-DF2 put the 7 from the gas 0.56 eV (77%) too low, the 5 splittings on the surface 0.29 eV (31%) too low and the 3 recombinations 0.28 eV (22%) too high. In rev-vdW-DF2, 29 differences between them of over 0.2 eV (0.87 on average) were 58% off, and 86% had the right sign. So rev-vdW-DF2 missed our pass mark (0.2 eV and 25%, with differences under 50% off and 85% right in sign). RPBE met it. Trends between faces are barely tested. No measured case had a halogen, a precursor or a large ligand, or was on Mo or a silicide.", "A random 162 steps were searched again on PET-MAD alone, about three times as hard and from another seed. In rev-vdW-DF2 its top was over 0.1 eV lower (about 14% of a typical barrier) in 24, and that much higher in 11. Only 10 of the lower ones were converged saddles that lead to the products, and those were at most 0.5 eV lower.", "As a test of the program alone, VASP made r²SCAN+rVV10 single points on the same structures for 1099 steps of smaller fragments without spin. Its barriers differed from our DFT code's by a mean 0.004 eV (0.6% of their mean size), and by at most 0.03."], "outcome": "The top is a saddle that was converged on DFT's forces, with a negative curvature along its mode. DFT relaxations from its two sides gave the structures before and after it. Those could stop at 0.05 eV/Å, so either may be a shelf and no true minimum.", "top_above_the_reactants_eV": {"rev-vdW-DF2": 1.49, "r²SCAN+rVV10": 1.59, "optB88-vdW": 1.54, "RPBE": 1.53, "range": "0.10 eV, 7% of their mean size (0.10 eV without RPBE)"}, "reaction_energy_eV": {"rev-vdW-DF2": 0.22, "r²SCAN+rVV10": 0.2, "optB88-vdW": 0.28, "RPBE": 0.19, "range": "0.09 eV, 40% of their mean size (0.08 eV without RPBE)", "signs": "agree"}, "rates": {"about": "By transition-state theory, at kT/h over the highest in free energy of the top and the two sides, with no tunnelling, diffusion or count of equivalent paths. Where two fragments meet, a constant is per site, and is to be multiplied by both coverages. The adsorbate's atoms vibrate harmonically on a rigid slab, with imaginary modes and those under 50 cm⁻¹ raised to that, which understates the entropy of what is loosely bound.", "°C": [200, 300, 400], "forward": {"rev-vdW-DF2_zero_point_change_to_the_top_eV": -0.12, "rev-vdW-DF2_prefactor_over_the_top_at_300_°C_per_s": "1.0e+13", "log10_rate_constant_per_s": {"rev-vdW-DF2": [-1.6, 1.0, 2.9], "r²SCAN+rVV10": [-2.7, 0.1, 2.1], "optB88-vdW": [-2.2, 0.5, 2.4], "RPBE": [-2.1, 0.6, 2.5], "range": [1.1, 0.9, 0.8], "range_without_RPBE": [1.1, 0.9, 0.8]}}, "backward": {"rev-vdW-DF2_zero_point_change_to_the_top_eV": -0.09, "rev-vdW-DF2_prefactor_over_the_top_at_300_°C_per_s": "3.2e+12", "log10_rate_constant_per_s": {"rev-vdW-DF2": [0.0, 2.2, 3.7], "r²SCAN+rVV10": [-1.3, 1.1, 2.8], "optB88-vdW": [0.0, 2.2, 3.7], "RPBE": [-0.8, 1.5, 3.1], "range": [1.3, 1.1, 0.9], "range_without_RPBE": [1.3, 1.1, 0.9]}}}, "in_rev-vdW-DF2": {"apart": {"CH3C(C)CHC(CH2)CH3*": "C to 3 Ru; C to 1 Ru (×3); C to 2 Ru; H to 1 Ru", "O*": "O to 3 Ru", "CH3C(C)CHC(CH)CH3*": "C to 3 Ru (×2); C to 1 Ru (×3); H to 1 Ru", "OH*": "O to 3 Ru"}, "along_the_path": {"before": {"eV_against_the_top_on_the_structures_mesh": -1.23, "parting_C10–H11_Å": 1.12, "forming_H11–O17_Å": 2.39, "bonded": "C to 3 Ru; C to 1 Ru (×2); C to 2 Ru; O to 3 Ru"}, "top": {"eV_against_the_top_on_the_structures_mesh": 0.0, "parting_C10–H11_Å": 1.61, "forming_H11–O17_Å": 1.27, "bonded": "C to 3 Ru; C to 1 Ru (×2); C to 2 Ru; H to 1 Ru; O to 3 Ru"}, "after": {"eV_against_the_top_on_the_structures_mesh": -0.7, "parting_C10–H11_Å": 3.06, "forming_H11–O17_Å": 0.98, "bonded": "C to 3 Ru; C to 1 Ru (×2); C to 2 Ru; O to 3 Ru"}}, "at_the_top": {"bonds_to_the_slab_Å": {"C1–Ru(s)": [1.98, 2.01, 2.11], "C2–Ru(s)": [2.19], "C9–Ru(s)": [2.19], "C10–Ru(s)": [2.16, 2.18], "H11–Ru(s)": [1.83], "O17–Ru(s)": [2.05, 2.09, 2.17]}, "own_bonds_Å": {"C1–C2": 1.43, "C2–C3": 1.51, "C2–C7": 1.45, "C7–C9": 1.44, "C9–C10": 1.5, "C9–C13": 1.52}, "bader_charge_e": -1.51, "bader_charges_e": {"C1": -0.49, "C2": -0.07, "C3": 0.03, "C7": -0.09, "C9": -0.08, "C10": -0.39, "C13": 0.02, "O17": -0.93}, "work_function_eV": {"clean": 5.3, "with_it": 4.41}, "d_band_centre_of_the_bonded_atoms_when_clean_eV": -1.46, "largest_move_of_a_slab_atom_Å": 0.18, "wavenumbers_cm-1": "1494i 115 132 141 178 207 216 246 267 288 304 341 376 430 441 452 482 538 547 584 636 726 806 880 903 924 959 986 1002 1012 1064 1107 1194 1253 1305 1346 1354 1395 1408 1424 1429 1436 1517 2900 2905 2906 2964 2980 2995 3012 3041", "structure_Å": "C1 0.00 0.00 1.28; C2 0.09 1.13 2.15; C3 -1.01 1.57 3.08; H4 -1.99 1.23 2.71; H5 -0.86 1.13 4.08; H6 -1.03 2.67 3.18; C7 1.39 1.77 2.25; H8 1.38 2.75 2.73; C9 2.69 1.15 2.18; C10 2.81 -0.30 1.79; H11 4.42 -0.28 1.80; H12 2.73 -1.04 2.61; C13 3.68 1.75 3.16; H14 3.55 2.85 3.22; H15 4.72 1.55 2.91; H16 3.49 1.34 4.17; O17 5.56 0.11 1.38; Ru(s) -1.39 -0.75 0.08; Ru(s) 1.48 -0.74 0.15; Ru(s) 0.03 1.71 0.04; Ru(s) 2.75 1.73 0.06; Ru(s) 4.05 -0.72 0.06; Ru(s) 6.89 -0.74 0.07; Ru(s) 5.47 1.72 0.04"}}, "run_times": ["a search for a fragment's poses with the learned potential PET-MAD (80 atoms): 268 s on 16 vCPUs (AMD EPYC).", "a search for a step's saddles with the learned potential PET-MAD (81 atoms): 1,119 s on 16 vCPUs (AMD EPYC).", "rev-vdW-DF2 search for a saddle and its ends in our DFT code, with the learned potential PET-MAD choosing the steps, 2 runs (81 atoms): 479 to 578 s each on 16 vCPUs (AMD EPYC).", "rev-vdW-DF2 relaxation of a slab in our DFT code (64 atoms): 29 s on 16 vCPUs (AMD EPYC).", "rev-vdW-DF2 single point on a slab in our DFT code, with a search for lower electronic states, 3 runs (64 to 81 atoms): 18 to 319 s each on 16 vCPUs (AMD EPYC).", "r²SCAN+rVV10 single point on a slab in our DFT code, with a search for lower electronic states, 2 runs (64 to 81 atoms): 115 to 185 s each on 16 vCPUs (AMD EPYC).", "optB88-vdW single point on a slab in our DFT code, with a search for lower electronic states, 2 runs (64 to 81 atoms): 35 to 62 s each on 16 vCPUs (AMD EPYC).", "RPBE single point on a slab in our DFT code, with a search for lower electronic states, 2 runs (64 to 81 atoms): 31 to 60 s each on 16 vCPUs (AMD EPYC).", "searches for saddles and their ends with a learned potential, and not DFT (81 atoms): 14 s on one shared H100.", "rev-vdW-DF2 force constants of an adsorbate by finite differences in our DFT code, 3 runs (81 atoms): 520 to 778 s each on 16 vCPUs (AMD EPYC)."]}